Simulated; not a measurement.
{"title": "On β-Si₃N₄(0001) with 6.0 F and 6.0 NH per nm², SOCl₂ hands one Cl to one Si atom, and leaves with one of the surface's halogen atoms", "sort": "barrier of a ligand exchange", "process": "A model of a step in thermal atomic layer etching. Materials and reagents are varied systematically, so this pair needn't be a known or workable etch.", "equation": "F* + SOCl₂ → Cl* + SOFCl", "notation": "A star marks what is bound to the surface. Each gas is the one written molecule, though some would condense or form dimers, as those of Al and Ga do strongly.", "surface": "β-Si₃N₄(0001) with 6.0 F and 6.0 NH per nm². The reacting atom is one of the top Si atoms, chosen for its bonds to F. It starts with 3 N and 1 F as neighbours, of which 1 F is terminal. Only paths that hand the ligand to that atom were searched.", "series": [{"series": "On fluorides and fluorinated surfaces, SOCl₂ hands one Cl to a metal atom, and leaves with one of the surface's halogen atoms", "what_changes": "the surface", "here": "β-Si₃N₄(0001) with 6.0 F and 6.0 NH per nm²"}, {"series": "On β-Si₃N₄(0001) with 6.0 F and 6.0 NH per nm², a reagent hands one Cl to one Si atom, and leaves with one of the surface's halogen atoms", "what_changes": "the reagent", "here": "SOCl₂"}], "method": {"slab": "The slab was cut from the bulk crystal, with five atomic planes. Its lowest layers are held at the bulk's places, and their cut bonds are capped with H. Its top was annealed with the learned potential PET-MAD-S 1.6, and r²SCAN+rVV10 then chose among several forms. For this record DFT relaxed all but the 60 held atoms of the slab's 141 (Si₄₅N₆₀H₂₇F₉), in a periodic cell of 13.16 by 13.16 Å at 120° (1.50 nm²) that is 25 Å high.", "dft": "Plane-wave PAW DFT in our DFT code, with a cutoff of 570 eV (around which the plane waves fade out), the Γ point alone, Gaussian smearing of 0.02 eV and a dipole correction. Each gas is one molecule in a box, at the same cutoff. Structures were converged on r²SCAN+rVV10's own forces, to 0.03 eV/Å unless a doubt says otherwise, by our optimiser, in which a learned potential only chooses the next point. Each energy is then a single point with a search for lower electronic states, magnetic ones included. The values in HSE06-D3(BJ), rev-vdW-DF2, RPBE and ωB97M-V are such single points on r²SCAN+rVV10's structures, and not those methods' own minima or saddles. RPBE has no dispersion term, so can put a state that dispersion binds, as it does a large adsorbed molecule, far too high. VASP 6.6.1 repeated r²SCAN+rVV10's single points, with its own PAW datasets and a cutoff of 600 eV.", "search": "Paths were searched with the potential PET-MAD (PET-MAD-S 1.6, learned from r²SCAN without spin), with D3(BJ) added. From 2 choices of reacting atoms it relaxed 214 poses with the bonds half made, tried to climb from 34 of them to saddles, and drove the bonds from 20 other starts, and found 40 paths, repeats included. 5 of the lowest paths were then tried in DFT. The record gives one that runs downhill from the gas if there is one, and otherwise the lowest, preferring those without side reactions. Each saddle has a negative curvature in DFT, and was followed down on both sides. A lower path, or another reaction altogether, may exist. Any barrier between the gas and the path's start wasn't searched for in DFT. Where a path's products lie above its saddle, it was ranked mostly by their energy in the potential. The potential also searched for deeper bound states, from about 30 starts in which the ligand had already passed. By the potential, none was deep enough for its rise to the products to exceed the path's largest.", "clusters": "A value “on a cluster” is the slab's in ωB97M-V, plus the named method's less ωB97M-V's on H6Cl2FN3OSSi, which is cut from each structure around the reacting atoms, with H on its 5 cut bonds. A gas is its own cluster. Those runs are our DFT code's, all-electron and scalar-relativistic, with the functionals in x2c-TZVPPall with added diffuse functions, and with no counterpoise correction. CCSD(T) is on restricted Hartree–Fock orbitals, with a frozen core and frozen natural orbitals, in x2c-TZVPPall, and MP2 adds the step to x2c-QZVPPall with diffuse functions, without extrapolating. Whatever the cluster leaves out, such as most of a molecule's binding by dispersion, stays the hybrid's. As a test of the cut, the change from r²SCAN+rVV10 to ωB97M-V in the barrier differs by 0.01 eV between cluster and slab, or 0% of that value.", "zero_point_terms": "They are harmonic, from the vibrations of 10 atoms at and around the reacting bonds, with all the others held.", "warnings": "The optimiser's points go through the program's interface for dynamics, which can warn of a trajectory's energy whenever the search jumps to an unrelated structure. A real change of electronic state at a given structure shows against its single point, and is then listed as a doubt."}, "known_errors": ["This sort missed our check against the temperatures at which chlorosilanes begin to exchange Cl for F on fluoride powders, which tests only an order. Over 14 cases, the path's highest point over the free reagent in r²SCAN+rVV10 put 16 of 22 like pairs (73%) in the measured order, where the mark was 75% and chance gives 50%. No other reagent or sort of surface was tested. Si(CH₃)₄, which doesn't react, lay above SiCl₄ on 5 of the 5 fluorides that have both values, where the mark was 5 of 6. No single step's measured barrier was found.", "A search with twice the effort and another seed led DFT to a highest saddle or a product over 0.1 eV lower in 8 of 28 repeated cases (by up to 1.19 eV), and to another sort of outcome in 3. On bare oxides alone, it found a lower one in 4 of 7. A finer k-mesh changed 14 cases' energies by 0.003 eV on average (0.4% of their mean size), and by at most 0.01.", "Molecules and crystals passed our check of the changes between like cases, against measured or tabulated enthalpies, which include the vibrations that these energies lack. r²SCAN+rVV10's mean errors, with their shares of the enthalpies' mean size, were 0.17 eV (5%) for 19 sublimations of halides, 0.10 eV (9%) for 13 gaseous dimers and adducts, 0.31 eV (33%) for 9 gas reactions that each exchange two to four F for Cl (half of it from InF₃ alone) and 0.33 eV (35%) for 4 reactions that form gaseous acetylacetonates. In the first two groups its values mostly lie above the enthalpies. On r²SCAN+rVV10's structures the four shares were 4, 8, 50 and 52% in HSE06-D3(BJ); 11, 10, 39 and 46% in rev-vdW-DF2; 43, 42, 41 and 53% in RPBE; 4, 5, 35 and 24% in ωB97M-V.", "Energies are electronic ones, extrapolated to no smearing, with no zero-point, thermal or entropy terms and no spin–orbit coupling. They hold for this slab and coverage, and the slab's size wasn't varied for this case."], "doubts": ["Some of these results are doubtful; see the notes after them."], "reacting_bonds": {"site_and_mechanism": "S goes to a terminal F of the same Si atom", "bonds_to_form": ["Cl144–Si85", "S142–F133"], "bonds_to_break": ["S142–Cl144"], "bonds_free_to_break_or_stay": ["F133–Si85"]}, "outcome": "One saddle was found on the path.", "values": [{"quantity": "barrier", "definition": "The energy of the saddle less that of the adsorbed complex. The path itself starts 0.08 eV above the latter, and no barrier between those two was calculated.", "eV": {"r²SCAN+rVV10": 2.77, "CCSD(T) on a cluster": 3.08, "HSE06-D3(BJ)": 2.87, "rev-vdW-DF2": 2.61, "RPBE": 3.03, "ωB97M-V": 2.86, "r²SCAN+rVV10 in VASP": 2.78}, "agreement": "The slab's 4 methods with dispersion span 0.26 eV, or 9% of r²SCAN+rVV10's value.", "zero_point_term_to_add_eV": {"r²SCAN+rVV10": -0.03}}, {"quantity": "saddle's energy from the gas", "definition": "The energy of the saddle less that of the reactants apart. It's negative where the saddle lies below the gas's level.", "eV": {"r²SCAN+rVV10": 2.29, "CCSD(T) on a cluster": 2.57, "HSE06-D3(BJ)": 2.37, "rev-vdW-DF2": 2.23, "RPBE": 3.26, "ωB97M-V": 2.35, "r²SCAN+rVV10 in VASP": 2.29}, "agreement": "The slab's 4 methods with dispersion agree on the sign, and span 0.14 eV, or 6% of r²SCAN+rVV10's value. RPBE, without dispersion, has the same sign as r²SCAN+rVV10.", "zero_point_term_to_add_eV": {"r²SCAN+rVV10": -0.01}}, {"quantity": "reverse barrier", "definition": "The energy of the saddle less that of the path's end.", "eV": {"r²SCAN+rVV10": 2.0, "CCSD(T) on a cluster": 2.3, "HSE06-D3(BJ)": 2.19, "rev-vdW-DF2": 1.85, "RPBE": 2.27, "ωB97M-V": 2.21, "r²SCAN+rVV10 in VASP": 2.02}, "agreement": "The slab's 4 methods with dispersion span 0.36 eV, or 18% of r²SCAN+rVV10's value.", "zero_point_term_to_add_eV": {"r²SCAN+rVV10": -0.02}}, {"quantity": "largest rise", "definition": "Each method's own largest rise from one state to a later one, between the reactants and the products, among the states that it calculated. In r²SCAN+rVV10 it's from the adsorbed complex to the saddle.", "eV": {"r²SCAN+rVV10": 2.77, "CCSD(T) on a cluster": 3.08, "HSE06-D3(BJ)": 2.87, "rev-vdW-DF2": 2.61, "RPBE": 3.26, "ωB97M-V": 2.86, "r²SCAN+rVV10 in VASP": 2.78}, "agreement": "The slab's 4 methods with dispersion span 0.26 eV, or 9% of r²SCAN+rVV10's value.", "zero_point_term_to_add_eV": {"r²SCAN+rVV10": -0.03}}, {"quantity": "adsorption energy", "definition": "The energy of the adsorbed complex less that of the reactants apart. It's negative where the gas binds, before it reacts. Only places near the reacting sites were searched.", "eV": {"r²SCAN+rVV10": -0.48, "CCSD(T) on a cluster": -0.51, "HSE06-D3(BJ)": -0.51, "rev-vdW-DF2": -0.38, "RPBE": 0.23, "ωB97M-V": -0.51, "r²SCAN+rVV10 in VASP": -0.49}, "agreement": "The slab's 4 methods with dispersion agree on the sign, and span 0.13 eV, or 27% of r²SCAN+rVV10's value. RPBE, without dispersion, has the opposite sign to r²SCAN+rVV10.", "zero_point_term_to_add_eV": {"r²SCAN+rVV10": 0.02}}, {"quantity": "reaction energy", "definition": "The energy of the products apart less that of the reactants apart. It's negative where the step releases energy. The surface after was relaxed from this path's end, and may not be in its lowest form.", "eV": {"r²SCAN+rVV10": 0.61, "CCSD(T) on a cluster": 0.58, "HSE06-D3(BJ)": 0.46, "rev-vdW-DF2": 0.6, "RPBE": 0.71, "ωB97M-V": 0.45, "r²SCAN+rVV10 in VASP": 0.6}, "agreement": "The slab's 4 methods with dispersion agree on the sign, and span 0.16 eV, or 26% of r²SCAN+rVV10's value. RPBE, without dispersion, has the same sign as r²SCAN+rVV10.", "zero_point_term_to_add_eV": {"r²SCAN+rVV10": -0.01}}, {"quantity": "reaction energy before anything leaves", "definition": "The energy of the path's end less that of the reactants apart.", "eV": {"r²SCAN+rVV10": 0.29, "CCSD(T) on a cluster": 0.27, "HSE06-D3(BJ)": 0.17, "rev-vdW-DF2": 0.38, "RPBE": 0.99, "ωB97M-V": 0.14, "r²SCAN+rVV10 in VASP": 0.27}, "agreement": "The slab's 4 methods with dispersion agree on the sign, and span 0.24 eV, or 83% of r²SCAN+rVV10's value. RPBE, without dispersion, has the same sign as r²SCAN+rVV10.", "zero_point_term_to_add_eV": {"r²SCAN+rVV10": 0.01}}, {"quantity": "desorption energy of what leaves", "definition": "The energy of the products apart less that of the path's end. It includes the surface's relaxation afterwards, and no barrier to it was searched for.", "eV": {"r²SCAN+rVV10": 0.32, "CCSD(T) on a cluster": 0.31, "HSE06-D3(BJ)": 0.29, "rev-vdW-DF2": 0.22, "RPBE": -0.28, "ωB97M-V": 0.31, "r²SCAN+rVV10 in VASP": 0.33}, "agreement": "The slab's 4 methods with dispersion agree on the sign, and span 0.10 eV, or 31% of r²SCAN+rVV10's value. RPBE, without dispersion, has the opposite sign to r²SCAN+rVV10.", "zero_point_term_to_add_eV": {"r²SCAN+rVV10": -0.02}}], "rate_constants": {"about": "log₁₀ of rates in s⁻¹ over one saddle at one site, by harmonic transition-state theory. Each takes its method's energies, and r²SCAN+rVV10's quantum vibrations of the atoms that the zero-point terms cover, with those under 50 cm⁻¹ raised to that. The spread is that of the methods with dispersion. It isn't the whole error, since tunnelling, other paths, anharmonic motion and the other atoms' entropy are left out. None is given where a barrier is too low for the theory, or from a molecule that the method binds by under 3kT. They haven't been checked against measurements, and aren't rates of growth or etching.", "tables": [{"of": "From the gas over the saddle. It's for a free site and an ideal gas at 1 Torr, and holds while adsorbed molecules mostly desorb again. None is given where they would mostly fill the site.", "rates": [{"celsius": 150, "log10_per_second": {"r²SCAN+rVV10": -27.5, "CCSD(T) on a cluster": -30.9, "HSE06-D3(BJ)": -28.4, "rev-vdW-DF2": -26.7, "RPBE": -39.0, "ωB97M-V": -28.2}, "spread_in_decades": 4.2}, {"celsius": 250, "log10_per_second": {"r²SCAN+rVV10": -22.1, "CCSD(T) on a cluster": -24.8, "HSE06-D3(BJ)": -22.8, "rev-vdW-DF2": -21.5, "RPBE": -31.5, "ωB97M-V": -22.7}, "spread_in_decades": 3.3}, {"celsius": 350, "log10_per_second": {"r²SCAN+rVV10": -18.4, "CCSD(T) on a cluster": -20.7, "HSE06-D3(BJ)": -19.1, "rev-vdW-DF2": -17.9, "RPBE": -26.3, "ωB97M-V": -18.9}, "spread_in_decades": 2.8}]}, {"of": "From the adsorbed complex over the saddle. The molecule can desorb instead, so this doesn't rank gases by how readily they react.", "rates": [{"celsius": 150, "log10_per_second": {"r²SCAN+rVV10": -20.8, "CCSD(T) on a cluster": -24.6, "HSE06-D3(BJ)": -22.1, "rev-vdW-DF2": -19.0, "RPBE": null, "ωB97M-V": -22.0}, "spread_in_decades": 5.6}, {"celsius": 250, "log10_per_second": {"r²SCAN+rVV10": -14.6, "CCSD(T) on a cluster": -17.6, "HSE06-D3(BJ)": -15.6, "rev-vdW-DF2": -13.1, "RPBE": null, "ωB97M-V": -15.5}, "spread_in_decades": 4.5}, {"celsius": 350, "log10_per_second": {"r²SCAN+rVV10": -10.3, "CCSD(T) on a cluster": -12.9, "HSE06-D3(BJ)": -11.2, "rev-vdW-DF2": -9.0, "RPBE": null, "ωB97M-V": -11.1}, "spread_in_decades": 3.9}]}, {"of": "Backwards from the path's end over the saddle. The molecule can desorb instead, so this doesn't rank gases by how readily they react.", "rates": [{"celsius": 150, "log10_per_second": {"r²SCAN+rVV10": -12.0, "CCSD(T) on a cluster": -15.6, "HSE06-D3(BJ)": -14.3, "rev-vdW-DF2": -10.2, "RPBE": null, "ωB97M-V": -14.5}, "spread_in_decades": 5.4}, {"celsius": 250, "log10_per_second": {"r²SCAN+rVV10": -7.5, "CCSD(T) on a cluster": -10.4, "HSE06-D3(BJ)": -9.3, "rev-vdW-DF2": -6.0, "RPBE": null, "ωB97M-V": -9.5}, "spread_in_decades": 4.4}, {"celsius": 350, "log10_per_second": {"r²SCAN+rVV10": -4.4, "CCSD(T) on a cluster": -6.8, "HSE06-D3(BJ)": -6.0, "rev-vdW-DF2": -3.2, "RPBE": null, "ωB97M-V": -6.1}, "spread_in_decades": 3.6}]}]}, "notes": ["The potential also found a route to the products apart with no saddle, whose top it puts at +2.3 eV, so the gas may be able to leave without crossing this one."], "states": {"about": "All of these are r²SCAN+rVV10's, unless a key names another method. An atom's number is its place in the cell, and a bonded neighbour is any atom within about 1.3 times the sum of the covalent radii, which at a saddle can be a mere contact. Energies count from the surface before the step, with any arriving gas far away. An imaginary wavenumber is from DFT's curvature along a direction that the optimiser's model gave, so its size is a lower limit. Stiff vibrations are the harmonic ones above 1300 cm⁻¹, of the atoms around the reacting bonds alone. A slab's gap and edges are those of the whole thin slab at its k-points, surface states and underside included, so they aren't the material's own. Where a molecule has no bound empty level, its LUMO is a state of its box. The dipole is the whole cell's, and is positive where its positive end is on top.", "in_order": [{"state": "the surface before the step", "is": "a minimum", "lengths_Å": {"F133–Si85": 1.59}, "stiff_vibrations_per_cm": [3558], "bonded_neighbours_Å": {"Si85": "F133 1.59, N99 1.69, N94 1.71, N79 1.72", "F133": "Si85 1.59"}, "bader_charges_e": {"Si85": 3.27, "F133": -0.88}, "gap_eV": {"r²SCAN+rVV10": 4.66, "HSE06-D3(BJ)": 5.05}, "band_edges_from_the_vacuum_eV": {"r²SCAN+rVV10": {"highest_filled": -6.26, "lowest_empty": -1.6}, "HSE06-D3(BJ)": {"highest_filled": -6.92, "lowest_empty": -1.87}}, "dipole_e_Å": -0.94}, {"state": "the arriving gas", "is": "a molecule of SOCl₂", "lengths_Å": {"S142–Cl144": 2.09}, "bonded_neighbours_Å": {"S142": "O143 1.44, Cl144 2.09, Cl145 2.09", "Cl144": "S142 2.09"}, "bader_charges_e": {"S142": 1.76, "Cl144": -0.27}, "homo_lumo_gap_eV": {"r²SCAN+rVV10": 4.44, "HSE06-D3(BJ)": 5.38}}, {"state": "the adsorbed complex", "is": "a minimum off the path, the lowest that was found with the gas whole, which may lie at another site", "energy_eV": -0.48, "lengths_Å": {"S142–Cl144": 2.08, "O143–H130": 2.28, "O143–H127": 2.3}, "stiff_vibrations_per_cm": [3560], "bonded_neighbours_Å": {"H127": "N103 1.01", "H130": "N97 1.01", "S142": "O143 1.45, Cl145 2.08, Cl144 2.08", "O143": "S142 1.45", "Cl144": "S142 2.08"}, "bader_charges_e": {"H127": 0.44, "H130": 0.44, "S142": 1.76, "O143": -1.25, "Cl144": -0.24, "sum over the atoms from the gas": 0.02}, "gap_eV": {"r²SCAN+rVV10": 2.31, "HSE06-D3(BJ)": 3.34}, "dipole_e_Å": -0.63}, {"state": "the path's start", "is": "a minimum", "energy_eV": -0.39, "lengths_Å": {"Cl144–Si85": 4.82, "S142–F133": 3.5, "S142–Cl144": 2.08, "F133–Si85": 1.59}}, {"state": "the saddle", "is": "a saddle", "energy_eV": 2.29, "lengths_Å": {"Cl144–Si85": 2.38, "S142–F133": 1.84, "S142–Cl144": 2.54, "F133–Si85": 2.11}, "angles_deg": {"S142–Cl144–Si85": 89, "F133–Si85–Cl144": 71, "Cl144–S142–F133": 72, "Si85–F133–S142": 123}, "imaginary_wavenumber_per_cm": 189, "stiff_vibrations_per_cm": [3555], "bonded_neighbours_Å": {"Si85": "N99 1.69, N94 1.71, N79 1.77, F133 2.11, Cl144 2.38", "F133": "S142 1.84, Si85 2.11", "S142": "O143 1.43, F133 1.84, Cl145 2.13, Cl144 2.54", "Cl144": "Si85 2.38, S142 2.54"}, "bader_charges_e": {"Si85": 3.14, "F133": -0.69, "S142": 2.01, "Cl144": -0.6}, "gap_eV": {"r²SCAN+rVV10": 1.89, "HSE06-D3(BJ)": 2.93}, "dipole_e_Å": -0.86}, {"state": "the path's end", "is": "a minimum", "energy_eV": 0.29, "lengths_Å": {"Cl144–Si85": 2.07, "S142–F133": 1.63, "S142–Cl144": 3.89, "F133–Si85": 4.51}, "stiff_vibrations_per_cm": [1306, 3563], "bonded_neighbours_Å": {"Si85": "N99 1.69, N94 1.72, N79 1.73, Cl144 2.07", "F133": "S142 1.63", "S142": "O143 1.43, F133 1.63, Cl145 2.09", "Cl144": "Si85 2.07"}, "bader_charges_e": {"Si85": 3.18, "F133": -0.68, "S142": 2.19, "Cl144": -0.79}, "gap_eV": {"r²SCAN+rVV10": 2.95, "HSE06-D3(BJ)": 3.99}, "dipole_e_Å": -0.8}, {"state": "the surface after the step", "is": "a minimum", "lengths_Å": {"Cl144–Si85": 2.07}, "stiff_vibrations_per_cm": [3560], "bonded_neighbours_Å": {"Si85": "N99 1.69, N94 1.72, N79 1.73, Cl144 2.07", "Cl144": "Si85 2.07"}, "bader_charges_e": {"Si85": 3.18, "Cl144": -0.79}, "gap_eV": {"r²SCAN+rVV10": 4.66, "HSE06-D3(BJ)": 5.05}, "band_edges_from_the_vacuum_eV": {"r²SCAN+rVV10": {"highest_filled": -6.29, "lowest_empty": -1.64}, "HSE06-D3(BJ)": {"highest_filled": -6.95, "lowest_empty": -1.9}}, "dipole_e_Å": -0.96}, {"state": "the leaving gas", "is": "a molecule of SOClF", "lengths_Å": {"S142–F133": 1.61}, "stiff_vibrations_per_cm": [1303], "bonded_neighbours_Å": {"F133": "S142 1.61", "S142": "O143 1.43, F133 1.61, Cl145 2.09"}, "bader_charges_e": {"F133": -0.67, "S142": 2.22}, "homo_lumo_gap_eV": {"r²SCAN+rVV10": 5.14, "HSE06-D3(BJ)": 6.18}}]}, "structures": {"about": "Positions in Å of the reacting groups and the atoms that hold them, with the vacuum along +z. The minima and saddles are r²SCAN+rVV10's. The slab is periodic in its plane, so two bonded atoms may be printed a cell apart.", "the path's start": "N79 1.99 1.40 11.54; Si85 1.55 2.22 12.98; N94 2.19 3.80 13.14; N99 -0.14 2.36 12.94; F133 2.02 1.39 14.26; S142 4.23 1.43 16.97; O143 4.31 2.48 15.99; Cl144 2.27 1.35 17.67; Cl145 4.25 -0.41 15.96", "the saddle": "N79 1.96 1.40 11.64; Si85 1.47 2.24 13.12; N94 2.22 3.78 13.16; N99 -0.19 2.40 12.89; F133 2.93 1.13 14.16; S142 3.19 1.27 15.98; O143 3.90 2.50 16.10; Cl144 0.86 2.13 15.42; Cl145 4.67 -0.25 15.87", "the path's end": "N79 1.98 1.39 11.57; Si85 1.52 2.23 13.01; N94 2.19 3.81 13.11; N99 -0.16 2.38 12.94; F133 4.64 -0.16 15.21; S142 5.03 -0.03 16.79; O143 5.30 1.36 17.00; Cl144 1.97 1.35 14.82; Cl145 6.84 -1.04 16.60"}, "notes_on_the_results": {"doubts": ["The crystal's own narrow channels run straight through the slab, to its held back. Its lowest empty level lies at its back.", "Another proposed path, which might be lower, came to nothing in DFT. The path has a hump, beyond which no minimum was found.", "DFT also converged a saddle 1.26 eV lower, on a proposed path that it didn't follow. That may belong to only a part of the step or lead to a poorer product, or the barrier may be that much lower."]}, "run_times": ["search for a molecule's low forms with the learned potential OrbMol-v2, 2 runs (4 atoms): 10 to 12 s each on 8 vCPUs (AMD EPYC).", "search for the step's paths with the learned potential PET-MAD and D3(BJ) (145 atoms): 11,378 s on 16 vCPUs (AMD EPYC).", "r²SCAN+rVV10 relaxation in our DFT code, with the learned potential PET-MAD choosing the steps, 7 runs (141 to 145 atoms): 47 to 223 s each on 16 vCPUs (AMD EPYC, Intel Xeon, Intel Xeon 6975P-C).", "r²SCAN+rVV10 single point in our DFT code, with a search for lower electronic states, 10 runs (141 to 145 atoms): 59 to 311 s each on 16 vCPUs (AMD EPYC, Intel Xeon, Intel Xeon 6975P-C).", "r²SCAN+rVV10 relaxation of a molecule in our DFT code, with the learned potential PET-MAD choosing the steps, 3 runs (4 atoms): 16 to 22 s each on 8 vCPUs (AMD EPYC).", "r²SCAN+rVV10 single point of a molecule in our DFT code, with a search for lower electronic states, 5 runs (4 atoms): 19 to 64 s each on 8 vCPUs (AMD EPYC).", "r²SCAN+rVV10 search for saddles and their ends in our DFT code, with the learned potential PET-MAD choosing the steps (145 atoms): 5,553 s on 16 vCPUs (AMD EPYC).", "rev-vdW-DF2 single point of a molecule in our DFT code, with a search for lower electronic states, 4 runs (4 atoms): 14 to 41 s each on 8 vCPUs (AMD EPYC).", "RPBE single point of a molecule in our DFT code, with a search for lower electronic states, 4 runs (4 atoms): 9 to 23 s each on 8 vCPUs (AMD EPYC).", "HSE06-D3(BJ) single point of a molecule in our DFT code, with a search for lower electronic states, 4 runs (4 atoms): 22 to 52 s each on 8 vCPUs (AMD EPYC).", "ωB97M-V single point of a molecule in our DFT code, with a search for lower electronic states, 4 runs (4 atoms): 43 to 164 s each on 8 vCPUs (AMD EPYC).", "rev-vdW-DF2 single point in our DFT code, with a search for lower electronic states, 3 runs (141 atoms): 35 to 78 s each on 16 vCPUs (AMD EPYC, Intel Xeon).", "RPBE single point in our DFT code, with a search for lower electronic states, 3 runs (141 atoms): 25 to 36 s each on 16 vCPUs (AMD EPYC).", "HSE06-D3(BJ) single point in our DFT code, with a search for lower electronic states, 3 runs (141 atoms): 12 to 18 s each on one H200.", "ωB97M-V single point in our DFT code, with a search for lower electronic states, 3 runs (141 atoms): 25 to 32 s each on one H200.", "rev-vdW-DF2 single points on 4 structures in our DFT code, with a search for lower electronic states (145 atoms): 293 s on 16 vCPUs (Intel Xeon 6975P-C).", "RPBE single points on 4 structures in our DFT code, with a search for lower electronic states (145 atoms): 250 s on 16 vCPUs (Intel Xeon Platinum 8488C).", "HSE06-D3(BJ) single points on 4 structures in our DFT code, with a search for lower electronic states (145 atoms): 70 s on one H100.", "ωB97M-V single points on 4 structures in our DFT code, with a search for lower electronic states (145 atoms): 127 s on one H100.", "r²SCAN+rVV10 force constants by finite differences in our DFT code, 5 runs (141 to 145 atoms): 464 to 963 s each on 16 vCPUs (Intel Xeon, Intel Xeon 6975P-C).", "r²SCAN+rVV10 force constants by finite differences in our DFT code, 2 runs (4 atoms): 74 to 127 s each on 8 vCPUs (AMD EPYC).", "search for bound states with the learned potential PET-MAD and D3(BJ) (145 atoms): 268 s on 16 vCPUs (AMD EPYC).", "search for low forms with the learned potential PET-MAD and D3(BJ) (141 atoms): 1,810 s on 16 vCPUs (AMD EPYC).", "r²SCAN+rVV10 relaxation of a molecule in our DFT code, with the learned potential OrbMol-v2 choosing the steps, 2 runs (4 atoms): 31 to 32 s each on 16 vCPUs (AMD EPYC).", "single points of a molecule or a capped cluster in HSE06-D3(BJ), ωB97M-V, r²SCAN+rVV10, in a triple-zeta basis, in our DFT code, 7 runs (4 to 15 atoms): 9 to 18 s each on 8 vCPUs (AMD EPYC, AMD EPYC 9755, Intel Xeon).", "CCSD(T) of a molecule or a capped cluster in a triple-zeta basis, with MP2 in a quadruple-zeta one, in our DFT code, 4 runs (4 to 11 atoms): 9 to 48 s each on 8 vCPUs (AMD EPYC, AMD EPYC 9755).", "CCSD(T) of a molecule or a capped cluster in a triple-zeta basis, with MP2 in a quadruple-zeta one, in our DFT code, 3 runs (15 atoms): 52 to 96 s each on 16 vCPUs (AMD EPYC 9755, Intel Xeon Platinum 8375C)."]}